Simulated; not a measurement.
{"material": "amorphous Al₀.₈Si₀.₂O₁.₆ on SiGe₃", "family": "amorphous insulators on silicon, germanium and other cubic channels", "design": {"channel": "SiGe3", "host": "Al", "guest": "Si", "share": 0.2, "nitrogen": 0}, "what": "one periodic stack of amorphous Al₀.₈Si₀.₂O₁.₆ and SiGe₃(001), with two interfaces", "formula": "Al44Ge64O104Si35", "method": "A stack is periodic, with two abrupt interfaces on SiGe₃(001), and has no native oxide, interlayer, hydrogen or fixed charge. The insulator has just enough extra anions to take the electrons of the faces' cut bonds. The channel is an unstrained, ordered cell of eight atoms, and not a random alloy. The insulator was melted and quenched between the faces by the learned potential PET-MAD, with every mass set to 25 u, under restraints that keep the channel whole, its back bonds free of anions, the anions apart and the film unpolarised. Then r²SCAN relaxed it for up to about eight steps at one k-point, with the channel's inner planes held, and lined up the two sides by the potentials at their atoms. The insulator's edges are medians over 6 cells of the glass alone, which PET-MAD quenched and r²SCAN relaxed. They are from PBE0 with 1/ε∞ of exact exchange, in one snapshot of PET-MAD's zero-point and 300 K vibrations. The channel's edges are HSE06's at r²SCAN's lattice, with the valence edge raised as spin–orbit coupling raises r²SCAN's. The code is our DFT code, but for the channel's lattice and spin–orbit shift and the glass's ε∞, which are VASP's.", "check_against_measurements": {"summary": "This method failed its check, against internal photoemission from one group on 12 channels and photoemission from seven groups on silicon. Between channels, a change in the insulator's conduction edge over the channel's valence edge was 0.68 eV off (root mean square), where 0.5 was allowed and predicting no change gives 0.70. A change of insulator was 0.69 eV off for electrons, against 0.64, and 0.87 for holes, against 0.92. Without silica, both were about twice as far off as predicting no change. Against internal photoemission, the conduction edges of insulators other than silica lay 0.5 eV too low on silicon, on average, and 0.5 eV too high on germanium. Barriers for holes were 0.7 eV too high on average, and Al₂O₃'s and HfO₂'s on silicon 0.9 to 2.3 eV too high. Nine of the alloy channels weren't compared, SiGe among them. The channel's gap, which the barrier for electrons subtracts, is unchecked, as are the density, the permittivity and the bonds.", "properties": {}}, "caveats": ["The potential feels no long-range field, and it sets where the ions near the interface end up, and so the interface's dipole. Melting eight pairs again in r²SCAN moved their mean barriers by up to 0.7 eV, and the standard errors leave that out.", "A stack has a gap if r²SCAN gives it over 0.3 eV at its one k-point. The others are averaged in, and the mean is unsound if they are the majority.", "By our own rule, a cell is partly crystallised if its cations' strongest Bragg peak is over half a perfect crystal's. Glassy ones have 0.15 to 0.4 of it, and some lie between.", "The hybrid's gaps of these glasses can miss those of real films by about 2 eV either way. Silica's is 9.9 eV against a measured 8.9 (Afanas'ev and Stesmans, 2000)."], "this_stack": {"electron_barrier_ev": 2.852, "hole_barrier_ev": 3.864, "r2scan_gap_at_one_k_point_ev": 0.941}, "mean_of_all_stacks": {"electron_barrier_ev": 2.854, "hole_barrier_ev": 3.862, "percent_with_a_gap": 100.0}, "partly_crystallised": false, "strongest_bragg_peak_of_the_cations": 0.145, "mean_atom_of_the_channel_faces": {"bonds_to_insulator_anions": 2.062, "bonds_to_insulator_cations": 0.062, "bonds_along_the_face": 0.0, "share_with_under_four_bonds": 0.0}, "largest_force_left_ev_angstrom": 0.156, "quench_ps": 13.8, "structure_from_learned_potential": {"lattice_angstrom": [[11.229, 0.0, 0.0], [0.0, 11.229, 0.0], [0.0, 0.0, 31.549]], "sites_fractional": [["Ge", 0.9655, 0.9819, 0.449], ["Ge", 0.2549, 0.2808, 0.4343], ["Ge", 0.9909, 0.4955, 0.4407], ["Ge", 0.2597, 0.766, 0.4262], ["Ge", 0.4686, 0.9699, 0.4446], ["Ge", 0.745, 0.3005, 0.4689], ["Ge", 0.4745, 0.5003, 0.439], ["Ge", 0.7752, 0.7466, 0.456], ["Ge", 0.3695, 0.12, 0.4001], ["Ge", 0.3792, 0.6282, 0.3888], ["Ge", 0.849, 0.1378, 0.408], ["Ge", 0.868, 0.6267, 0.399], ["Si", 0.1158, 0.3816, 0.3924], ["Si", 0.1148, 0.8937, 0.3983], ["Si", 0.6235, 0.3735, 0.4054], ["Si", 0.631, 0.8715, 0.4068], ["Si", 0.245, 0.0035, 0.355], ["Si", 0.2467, 0.5002, 0.3527], ["Si", 0.7494, 0.9988, 0.36], ["Si", 0.7444, 0.4948, 0.3581], ["Ge", 0.99, 0.2402, 0.3573], ["Ge", 0.9999, 0.7543, 0.3565], ["Ge", 0.5034, 0.2483, 0.3585], ["Ge", 0.5153, 0.7588, 0.3552], ["Ge", 0.1264, 0.1236, 0.3114], ["Ge", 0.3736, 0.3764, 0.3114], ["Ge", 0.1264, 0.6236, 0.3114], ["Ge", 0.3736, 0.8764, 0.3114], ["Ge", 0.6264, 0.1236, 0.3114], ["Ge", 0.8736, 0.3764, 0.3114], ["Ge", 0.6264, 0.6236, 0.3114], ["Ge", 0.8736, 0.8764, 0.3114], ["Ge", 0.0014, 0.9986, 0.266], ["Ge", 0.2486, 0.2514, 0.266], ["Ge", 0.0014, 0.4986, 0.266], ["Ge", 0.2486, 0.7514, 0.266], ["Ge", 0.5014, 0.9986, 0.266], ["Ge", 0.7486, 0.2514, 0.266], ["Ge", 0.5014, 0.4986, 0.266], ["Ge", 0.7486, 0.7514, 0.266], ["Ge", 0.3736, 0.1236, 0.2215], ["Ge", 0.3736, 0.6236, 0.2215], ["Ge", 0.8736, 0.1236, 0.2215], ["Ge", 0.8736, 0.6236, 0.2215], ["Si", 0.1264, 0.3764, 0.2215], ["Si", 0.1264, 0.8764, 0.2215], ["Si", 0.6264, 0.3764, 0.2215], ["Si", 0.6264, 0.8764, 0.2215], ["Si", 0.2486, 0.9986, 0.178], ["Si", 0.2486, 0.4986, 0.178], ["Si", 0.7486, 0.9986, 0.178], ["Si", 0.7486, 0.4986, 0.178], ["Ge", 0.0014, 0.2514, 0.178], ["Ge", 0.0014, 0.7514, 0.178], ["Ge", 0.5014, 0.2514, 0.178], ["Ge", 0.5014, 0.7514, 0.178], ["Ge", 0.1264, 0.1236, 0.1335], ["Ge", 0.3736, 0.3764, 0.1335], ["Ge", 0.1264, 0.6236, 0.1335], ["Ge", 0.3736, 0.8764, 0.1335], ["Ge", 0.6264, 0.1236, 0.1335], ["Ge", 0.8736, 0.3764, 0.1335], ["Ge", 0.6264, 0.6236, 0.1335], ["Ge", 0.8736, 0.8764, 0.1335], ["Ge", 0.0014, 0.0021, 0.0871], ["Ge", 0.2562, 0.2411, 0.0889], ["Ge", 0.0075, 0.4941, 0.0892], ["Ge", 0.2529, 0.7484, 0.0874], ["Ge", 0.5034, 0.0032, 0.0864], ["Ge", 0.7448, 0.2527, 0.085], ["Ge", 0.5042, 0.501, 0.0859], ["Ge", 0.7546, 0.7427, 0.088], ["Ge", 0.3779, 0.1305, 0.0384], ["Ge", 0.3741, 0.6197, 0.0408], ["Ge", 0.866, 0.1183, 0.041], ["Ge", 0.8895, 0.6189, 0.0437], ["Si", 0.1333, 0.3656, 0.0482], ["Si", 0.1375, 0.8835, 0.0455], ["Si", 0.6297, 0.3867, 0.0381], ["Si", 0.6328, 0.8727, 0.0468], ["Si", 0.2758, 0.9774, 0.9992], ["Si", 0.2517, 0.4784, 0.003], ["Si", 0.7773, 0.9542, 0.002], ["Si", 0.788, 0.4833, 0.9987], ["Ge", 0.9924, 0.2619, 0.0025], ["Ge", 0.0082, 0.7631, 0.0025], ["Ge", 0.4773, 0.2899, 0.9918], ["Ge", 0.4937, 0.7713, 0.0009], ["O", 0.8355, 0.048, 0.7606], ["Al", 0.4706, 0.6679, 0.6956], ["O", 0.5395, 0.245, 0.9448], ["Al", 0.2715, 0.6109, 0.5746], ["Al", 0.3735, 0.5003, 0.9187], ["O", 0.214, 0.3064, 0.5624], ["O", 0.465, 0.8303, 0.6778], ["O", 0.0241, 0.1652, 0.7884], ["Al", 0.6229, 0.8496, 0.6834], ["O", 0.7478, 0.872, 0.7994], ["Al", 0.8991, 0.8913, 0.7676], ["O", 0.9969, 0.9068, 0.8137], ["Al", 0.0965, 0.883, 0.6923], ["Al", 0.5366, 0.1651, 0.6103], ["Al", 0.8833, 0.4188, 0.9203], ["O", 0.5192, 0.5381, 0.9239], ["O", 0.8661, 0.0008, 0.5659], ["O", 0.2622, 0.6216, 0.9099], ["O", 0.1673, 0.887, 0.8822], ["O", 0.1654, 0.6526, 0.4478], ["Al", 0.021, 0.5488, 0.8483], ["Al", 0.1817, 0.4972, 0.6337], ["O", 0.2259, 0.5481, 0.5248], ["Si", 0.54, 0.4671, 0.6293], ["O", 0.5776, 0.2438, 0.86], ["O", 0.317, 0.7549, 0.568], ["O", 0.3408, 0.1042, 0.876], ["Al", 0.3658, 0.3244, 0.5819], ["Al", 0.3831, 0.9704, 0.6838], ["O", 0.9094, 0.27, 0.8956], ["Si", 0.1564, 0.4938, 0.7259], ["Al", 0.9091, 0.4825, 0.6221], ["O", 0.8691, 0.3772, 0.6606], ["O", 0.7814, 0.6585, 0.5067], ["O", 0.8898, 0.545, 0.8227], ["O", 0.764, 0.2375, 0.8149], ["O", 0.0774, 0.7311, 0.6843], ["Si", 0.6263, 0.0749, 0.676], ["Al", 0.8719, 0.2081, 0.7701], ["Al", 0.8073, 0.9862, 0.9075], ["Al", 0.0852, 0.0196, 0.7872], ["O", 0.8899, 0.851, 0.4709], ["O", 0.5711, 0.5123, 0.5815], ["Al", 0.6624, 0.5432, 0.9094], ["O", 0.5932, 0.1894, 0.7071], ["Al", 0.1339, 0.0108, 0.6245], ["O", 0.4679, 0.5728, 0.6529], ["O", 0.9152, 0.6302, 0.6441], ["Si", 0.0906, 0.2733, 0.5879], ["O", 0.9958, 0.5594, 0.4951], ["Si", 0.6823, 0.6037, 0.7366], ["O", 0.4179, 0.3829, 0.5326], ["Al", 0.7252, 0.3019, 0.6742], ["O", 0.2185, 0.0354, 0.8119], ["Si", 0.0147, 0.1701, 0.9086], ["O", 0.7181, 0.1115, 0.8927], ["Al", 0.6914, 0.9981, 0.7727], ["O", 0.9461, 0.3548, 0.7692], ["O", 0.3643, 0.852, 0.4573], ["Al", 0.7231, 0.9508, 0.59], ["O", 0.0167, 0.514, 0.7118], ["O", 0.9785, 0.2437, 0.5582], ["O", 0.6364, 0.7067, 0.7029], ["O", 0.2348, 0.0176, 0.9533], ["O", 0.1428, 0.6348, 0.6081], ["Al", 0.5532, 0.4687, 0.5295], ["O", 0.6138, 0.8669, 0.8738], ["O", 0.5208, 0.0519, 0.4876], ["O", 0.6973, 0.4095, 0.5124], ["O", 0.1199, 0.1727, 0.8746], ["O", 0.1424, 0.9416, 0.5736], ["O", 0.186, 0.2823, 0.4838], ["O", 0.8852, 0.378, 0.9781], ["Al", 0.1257, 0.6497, 0.5003], ["Al", 0.0171, 0.8477, 0.8664], ["O", 0.769, 0.5426, 0.9518], ["Si", 0.2484, 0.8645, 0.5469], ["O", 0.7463, 0.4109, 0.889], ["O", 0.6859, 0.64, 0.7853], ["O", 0.0604, 0.2192, 0.9545], ["Al", 0.2691, 0.3937, 0.5113], ["O", 0.6524, 0.4282, 0.6566], ["Al", 0.5083, 0.4483, 0.7765], ["O", 0.4936, 0.2901, 0.7769], ["O", 0.1209, 0.1639, 0.6195], ["O", 0.3401, 0.4027, 0.8799], ["O", 0.0021, 0.0253, 0.5038], ["O", 0.3692, 0.5012, 0.7956], ["O", 0.6, 0.0436, 0.5738], ["Al", 0.4692, 0.0502, 0.5397], ["O", 0.9598, 0.7675, 0.5716], ["O", 0.6333, 0.4184, 0.8099], ["O", 0.8896, 0.8673, 0.9992], ["O", 0.1216, 0.4435, 0.8268], ["O", 0.3778, 0.84, 0.894], ["O", 0.8799, 0.7773, 0.7309], ["O", 0.6939, 0.953, 0.6482], ["Al", 0.7394, 0.5383, 0.8238], ["O", 0.3725, 0.872, 0.995], ["O", 0.234, 0.5035, 0.6837], ["O", 0.3476, 0.4064, 0.4544], ["O", 0.7958, 0.2769, 0.7239], ["Al", 0.8931, 0.4093, 0.7198], ["O", 0.5513, 0.7765, 0.9484], ["O", 0.0031, 0.5068, 0.9043], ["O", 0.0429, 0.7378, 0.9495], ["O", 0.1758, 0.3651, 0.7455], ["O", 0.4902, 0.0594, 0.652], ["Al", 0.8371, 0.5034, 0.5142], ["O", 0.8532, 0.535, 0.5704], ["Si", 0.5153, 0.8686, 0.9103], ["O", 0.3075, 0.4765, 0.6007], ["O", 0.7875, 0.1824, 0.5014], ["O", 0.8738, 0.4036, 0.4683], ["Al", 0.1084, 0.6096, 0.9285], ["O", 0.0236, 0.907, 0.6416], ["O", 0.2312, 0.957, 0.6663], ["Al", 0.7291, 0.7919, 0.8491], ["Al", 0.028, 0.7388, 0.627], ["Al", 0.2907, 0.9755, 0.9039], ["Al", 0.5553, 0.1402, 0.904], ["O", 0.7162, 0.7999, 0.5805], ["Al", 0.4887, 0.1527, 0.7471], ["Al", 0.9984, 0.9049, 0.546], ["O", 0.7317, 0.9746, 0.9554], ["Si", 0.2363, 0.1441, 0.8442], ["Al", 0.8172, 0.6977, 0.5637], ["O", 0.4796, 0.3266, 0.6216], ["O", 0.8551, 0.8517, 0.8793], ["Al", 0.7578, 0.2539, 0.8724], ["O", 0.1407, 0.8034, 0.516], ["O", 0.3542, 0.4115, 0.9721], ["O", 0.0532, 0.9508, 0.7385], ["O", 0.3439, 0.9617, 0.5352], ["O", 0.6834, 0.1755, 0.6395], ["O", 0.1832, 0.6014, 0.7594], ["Al", 0.0911, 0.3153, 0.7886], ["O", 0.0603, 0.4048, 0.6134], ["O", 0.2471, 0.2629, 0.8147], ["O", 0.2995, 0.7129, 0.8216], ["O", 0.4954, 0.0068, 0.9237], ["O", 0.9542, 0.0411, 0.9086], ["Si", 0.311, 0.6369, 0.7798], ["O", 0.8066, 0.548, 0.7203], ["O", 0.393, 0.6859, 0.7425], ["O", 0.1455, 0.5307, 0.9752], ["O", 0.4198, 0.1718, 0.5719], ["Si", 0.6124, 0.2561, 0.8104], ["Al", 0.2505, 0.7473, 0.8723], ["Al", 0.2754, 0.4097, 0.8324], ["O", 0.3869, 0.0523, 0.73], ["Al", 0.9388, 0.6561, 0.703], ["O", 0.5919, 0.1099, 0.7896], ["O", 0.6327, 0.9724, 0.7192], ["O", 0.0784, 0.6922, 0.8649], ["Al", 0.9013, 0.1288, 0.5333], ["O", 0.521, 0.5637, 0.4865], ["O", 0.7016, 0.6386, 0.8666], ["O", 0.5633, 0.5184, 0.7319]]}, "structure_after_r2scan": {"lattice_angstrom": [[11.229, 0.0, 0.0], [0.0, 11.229, 0.0], [0.0, 0.0, 31.549]], "sites_fractional": [["Ge", 0.9608, 0.9824, 0.4483], ["Ge", 0.254, 0.277, 0.4346], ["Ge", 0.9882, 0.4913, 0.4403], ["Ge", 0.2595, 0.7674, 0.4264], ["Ge", 0.468, 0.9665, 0.445], ["Ge", 0.739, 0.3025, 0.4685], ["Ge", 0.4702, 0.5022, 0.4394], ["Ge", 0.7763, 0.7482, 0.455], ["Ge", 0.3703, 0.1178, 0.4008], ["Ge", 0.3772, 0.6295, 0.3887], ["Ge", 0.8446, 0.1389, 0.407], ["Ge", 0.8694, 0.6259, 0.399], ["Si", 0.1173, 0.378, 0.3927], ["Si", 0.1152, 0.8959, 0.3993], ["Si", 0.6193, 0.3763, 0.4058], ["Si", 0.6305, 0.8722, 0.407], ["Si", 0.2446, 0.0039, 0.3548], ["Si", 0.246, 0.4997, 0.3526], ["Si", 0.75, 0.9977, 0.3591], ["Si", 0.7441, 0.495, 0.3579], ["Ge", 0.9892, 0.2392, 0.3568], ["Ge", 0.0014, 0.7556, 0.3565], ["Ge", 0.5026, 0.2479, 0.3585], ["Ge", 0.5156, 0.7587, 0.3549], ["Ge", 0.1264, 0.1236, 0.3114], ["Ge", 0.3736, 0.3764, 0.3114], ["Ge", 0.1264, 0.6236, 0.3114], ["Ge", 0.3736, 0.8764, 0.3114], ["Ge", 0.6264, 0.1236, 0.3114], ["Ge", 0.8736, 0.3764, 0.3114], ["Ge", 0.6264, 0.6236, 0.3114], ["Ge", 0.8736, 0.8764, 0.3114], ["Ge", 0.0014, 0.9986, 0.266], ["Ge", 0.2486, 0.2514, 0.266], ["Ge", 0.0014, 0.4986, 0.266], ["Ge", 0.2486, 0.7514, 0.266], ["Ge", 0.5014, 0.9986, 0.266], ["Ge", 0.7486, 0.2514, 0.266], ["Ge", 0.5014, 0.4986, 0.266], ["Ge", 0.7486, 0.7514, 0.266], ["Ge", 0.3736, 0.1236, 0.2215], ["Ge", 0.3736, 0.6236, 0.2215], ["Ge", 0.8736, 0.1236, 0.2215], ["Ge", 0.8736, 0.6236, 0.2215], ["Si", 0.1264, 0.3764, 0.2215], ["Si", 0.1264, 0.8764, 0.2215], ["Si", 0.6264, 0.3764, 0.2215], ["Si", 0.6264, 0.8764, 0.2215], ["Si", 0.2486, 0.9986, 0.178], ["Si", 0.2486, 0.4986, 0.178], ["Si", 0.7486, 0.9986, 0.178], ["Si", 0.7486, 0.4986, 0.178], ["Ge", 0.0014, 0.2514, 0.178], ["Ge", 0.0014, 0.7514, 0.178], ["Ge", 0.5014, 0.2514, 0.178], ["Ge", 0.5014, 0.7514, 0.178], ["Ge", 0.1264, 0.1236, 0.1335], ["Ge", 0.3736, 0.3764, 0.1335], ["Ge", 0.1264, 0.6236, 0.1335], ["Ge", 0.3736, 0.8764, 0.1335], ["Ge", 0.6264, 0.1236, 0.1335], ["Ge", 0.8736, 0.3764, 0.1335], ["Ge", 0.6264, 0.6236, 0.1335], ["Ge", 0.8736, 0.8764, 0.1335], ["Ge", 0.0, 0.0022, 0.0873], ["Ge", 0.2546, 0.2416, 0.0894], ["Ge", 0.0061, 0.4942, 0.0896], ["Ge", 0.2531, 0.7486, 0.088], ["Ge", 0.5015, 0.0044, 0.0866], ["Ge", 0.7444, 0.2523, 0.0855], ["Ge", 0.5029, 0.5013, 0.0865], ["Ge", 0.7538, 0.7431, 0.0885], ["Ge", 0.3732, 0.1296, 0.0381], ["Ge", 0.3719, 0.6188, 0.0407], ["Ge", 0.8638, 0.1184, 0.0407], ["Ge", 0.8863, 0.6173, 0.0437], ["Si", 0.1306, 0.365, 0.0486], ["Si", 0.1346, 0.8807, 0.0461], ["Si", 0.6267, 0.385, 0.0384], ["Si", 0.63, 0.8722, 0.0472], ["Si", 0.2718, 0.9742, 0.0001], ["Si", 0.2489, 0.4769, 0.0037], ["Si", 0.7756, 0.9523, 0.0029], ["Si", 0.7841, 0.4816, 0.9992], ["Ge", 0.9906, 0.2613, 0.0032], ["Ge", 0.0056, 0.7607, 0.0033], ["Ge", 0.4746, 0.2883, 0.9927], ["Ge", 0.4911, 0.7707, 0.0018], ["O", 0.8295, 0.0451, 0.7605], ["Al", 0.4628, 0.6685, 0.695], ["O", 0.5364, 0.2413, 0.9458], ["Al", 0.267, 0.6111, 0.5738], ["Al", 0.3674, 0.497, 0.9186], ["O", 0.2089, 0.3057, 0.5626], ["O", 0.4582, 0.8292, 0.6778], ["O", 0.0176, 0.1622, 0.7884], ["Al", 0.6172, 0.8471, 0.6829], ["O", 0.7419, 0.8686, 0.7993], ["Al", 0.8936, 0.8884, 0.7667], ["O", 0.9907, 0.9024, 0.8131], ["Al", 0.0897, 0.8815, 0.6915], ["Al", 0.5307, 0.1641, 0.6099], ["Al", 0.8766, 0.4151, 0.9208], ["O", 0.5129, 0.5339, 0.9242], ["O", 0.8584, 0.9995, 0.5647], ["O", 0.2559, 0.6182, 0.91], ["O", 0.159, 0.8806, 0.8822], ["O", 0.1671, 0.6522, 0.4477], ["Al", 0.0147, 0.5421, 0.8488], ["Al", 0.1759, 0.4969, 0.6327], ["O", 0.2218, 0.5477, 0.5244], ["Si", 0.5348, 0.4659, 0.6292], ["O", 0.5724, 0.2377, 0.8605], ["O", 0.3112, 0.7558, 0.5675], ["O", 0.3309, 0.0984, 0.8766], ["Al", 0.3604, 0.3239, 0.5815], ["Al", 0.3757, 0.9698, 0.6832], ["O", 0.9035, 0.2668, 0.8962], ["Si", 0.1509, 0.4913, 0.7255], ["Al", 0.9031, 0.4812, 0.621], ["O", 0.8646, 0.3759, 0.6599], ["O", 0.7778, 0.6592, 0.5058], ["O", 0.8824, 0.5364, 0.8243], ["O", 0.7584, 0.2337, 0.815], ["O", 0.0714, 0.7298, 0.6835], ["Si", 0.6195, 0.0729, 0.6759], ["Al", 0.8659, 0.2055, 0.7696], ["Al", 0.8037, 0.9819, 0.9079], ["Al", 0.0781, 0.0165, 0.7868], ["O", 0.8903, 0.8505, 0.4727], ["O", 0.5673, 0.5117, 0.5817], ["Al", 0.6561, 0.5389, 0.9095], ["O", 0.587, 0.1853, 0.7077], ["Al", 0.125, 0.01, 0.6237], ["O", 0.4628, 0.5708, 0.6532], ["O", 0.9097, 0.6281, 0.6436], ["Si", 0.0848, 0.2724, 0.5872], ["O", 0.9925, 0.5589, 0.4943], ["Si", 0.6757, 0.599, 0.7358], ["O", 0.4144, 0.3825, 0.5327], ["Al", 0.7217, 0.3005, 0.6733], ["O", 0.2108, 0.0312, 0.8119], ["Si", 0.0088, 0.1677, 0.9093], ["O", 0.7143, 0.1079, 0.894], ["Al", 0.6859, 0.9938, 0.7724], ["O", 0.9408, 0.3517, 0.7685], ["O", 0.3659, 0.8473, 0.4587], ["Al", 0.7164, 0.9489, 0.5893], ["O", 0.0109, 0.5129, 0.7122], ["O", 0.9719, 0.2429, 0.5578], ["O", 0.6283, 0.7039, 0.703], ["O", 0.2278, 0.0107, 0.9541], ["O", 0.1378, 0.6349, 0.6075], ["Al", 0.5489, 0.4694, 0.5296], ["O", 0.6055, 0.8613, 0.8736], ["O", 0.5183, 0.0466, 0.4887], ["O", 0.693, 0.4119, 0.512], ["O", 0.1123, 0.1697, 0.8746], ["O", 0.1339, 0.9393, 0.5733], ["O", 0.1855, 0.2801, 0.4843], ["O", 0.8808, 0.3765, 0.979], ["Al", 0.1223, 0.6489, 0.4993], ["Al", 0.0104, 0.8405, 0.8652], ["O", 0.7626, 0.5402, 0.9523], ["Si", 0.2409, 0.8648, 0.5463], ["O", 0.7386, 0.4052, 0.8906], ["O", 0.6811, 0.6359, 0.7847], ["O", 0.0563, 0.2185, 0.9548], ["Al", 0.2674, 0.3948, 0.51], ["O", 0.6476, 0.4263, 0.6563], ["Al", 0.5031, 0.4428, 0.7765], ["O", 0.4879, 0.285, 0.7776], ["O", 0.1125, 0.163, 0.6193], ["O", 0.3324, 0.3985, 0.8804], ["O", 0.9972, 0.0267, 0.5033], ["O", 0.3637, 0.4958, 0.7958], ["O", 0.593, 0.0419, 0.5742], ["Al", 0.4625, 0.0487, 0.5399], ["O", 0.9527, 0.7673, 0.5713], ["O", 0.6268, 0.4141, 0.8108], ["O", 0.8903, 0.8685, 0.0026], ["O", 0.1157, 0.4385, 0.827], ["O", 0.3701, 0.8368, 0.8949], ["O", 0.8734, 0.774, 0.7304], ["O", 0.6871, 0.9511, 0.6478], ["Al", 0.7321, 0.535, 0.8233], ["O", 0.369, 0.8696, 0.9963], ["O", 0.227, 0.5012, 0.6829], ["O", 0.3441, 0.4063, 0.4545], ["O", 0.7904, 0.2744, 0.7232], ["Al", 0.888, 0.407, 0.7191], ["O", 0.5446, 0.7738, 0.9487], ["O", 0.9981, 0.5017, 0.9051], ["O", 0.0343, 0.7332, 0.9499], ["O", 0.1703, 0.3623, 0.7451], ["O", 0.4831, 0.0588, 0.6519], ["Al", 0.8341, 0.5044, 0.5132], ["O", 0.848, 0.535, 0.5697], ["Si", 0.5083, 0.8657, 0.9106], ["O", 0.3027, 0.4771, 0.6003], ["O", 0.7804, 0.1835, 0.501], ["O", 0.8707, 0.4026, 0.4682], ["Al", 0.1022, 0.6062, 0.9289], ["O", 0.0155, 0.9062, 0.6414], ["O", 0.2236, 0.9562, 0.6657], ["Al", 0.7219, 0.7886, 0.8489], ["Al", 0.0217, 0.7377, 0.626], ["Al", 0.28, 0.97, 0.9041], ["Al", 0.5526, 0.1363, 0.905], ["O", 0.7095, 0.7977, 0.5806], ["Al", 0.4828, 0.1479, 0.7474], ["Al", 0.9913, 0.9029, 0.5438], ["O", 0.7301, 0.9647, 0.9558], ["Si", 0.2285, 0.1397, 0.8442], ["Al", 0.8107, 0.6972, 0.5628], ["O", 0.4736, 0.3261, 0.6216], ["O", 0.8492, 0.8478, 0.8791], ["Al", 0.7524, 0.2499, 0.8728], ["O", 0.1337, 0.8032, 0.5155], ["O", 0.3508, 0.4084, 0.9729], ["O", 0.0461, 0.948, 0.738], ["O", 0.3341, 0.9646, 0.5352], ["O", 0.6768, 0.1741, 0.6397], ["O", 0.179, 0.5977, 0.7594], ["Al", 0.0853, 0.3117, 0.7879], ["O", 0.0543, 0.4042, 0.6127], ["O", 0.2409, 0.2582, 0.8147], ["O", 0.2955, 0.7071, 0.822], ["O", 0.4918, 0.0037, 0.9243], ["O", 0.9486, 0.0388, 0.9107], ["Si", 0.3068, 0.6315, 0.7799], ["O", 0.8008, 0.5453, 0.7195], ["O", 0.3899, 0.6814, 0.7431], ["O", 0.1435, 0.5291, 0.9756], ["O", 0.4141, 0.1711, 0.5719], ["Si", 0.6065, 0.2509, 0.8108], ["Al", 0.2447, 0.7427, 0.8724], ["Al", 0.2696, 0.4047, 0.8326], ["O", 0.3802, 0.0489, 0.7299], ["Al", 0.9334, 0.6542, 0.7021], ["O", 0.5863, 0.1047, 0.79], ["O", 0.6273, 0.9691, 0.719], ["O", 0.0711, 0.6862, 0.8647], ["Al", 0.8947, 0.1282, 0.5324], ["O", 0.5139, 0.5652, 0.4874], ["O", 0.6947, 0.6342, 0.8665], ["O", 0.5595, 0.5111, 0.7322]]}, "definitions": "The barrier for holes is the channel's valence edge less the insulator's, and that for electrons is the insulator's conduction edge less the channel's. By our own rule, the glass's valence edge passes over one filled level for every 20 anions, which in oxides usually puts it 0.2 to 0.7 eV under the highest, and with nitrogen can put it further. Its conduction edge passes over up to as many empty levels that are spread over fewer than ten atoms.", "run_times": ["r²SCAN and HSE06 on the channel's crystal in our DFT code (8 atoms): 227 s on 16 vCPUs (AMD EPYC).", "melt, quench and vibrations of the glass with PET-MAD, 6 runs (117 atoms): 1,820 to 1,961 s each on 4 vCPUs (AMD EPYC).", "r²SCAN relaxation of the glass in our DFT code, 6 runs (117 atoms): 81 to 266 s each on 16 vCPUs (AMD EPYC).", "levels of the glass in our DFT code, once with HSE06 and twice with dielectric-dependent PBE0, 6 runs (117 atoms): 115 to 319 s each on 16 vCPUs (AMD EPYC).", "melt and quench of the insulator on the channel with PET-MAD, 10 runs (247 atoms): 513 to 1,923 s each on 16 vCPUs (AMD EPYC, Intel Xeon).", "r²SCAN relaxation of the stack in our DFT code, 10 runs (247 atoms): 156 to 688 s each on 16 vCPUs (AMD EPYC, Intel Xeon)."]}